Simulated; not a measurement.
{"material": "amorphous B₀.₆Ga₀.₄O₁.₅ on monolayer MoS₂", "family": "amorphous insulators on monolayer channels", "design": {"channel": "MoS2", "host": "B", "guest": "Ga", "share": 0.4, "nitrogen": 0}, "what": "one periodic stack of amorphous B₀.₆Ga₀.₄O₁.₅ and monolayer MoS₂, with two interfaces", "formula": "Ga23Mo12B35H8O91S24", "method": "A stack is periodic, with one perfect trigonal prismatic sheet of 12 formula units between the two faces of a film of the insulator. The film was melted and quenched alone by the learned potential PET-MAD, with every mass set to 25 u, and four hydrogens on each face, which extra anions balance (two H₂O in an oxide). Restraints kept it within 21 Å, the anions apart, and each hydrogen on an anion near its face. That potential, with D3's dispersion, laid the sheet on the film and set the stack's height. Then r²SCAN+rVV10 relaxed its atoms for up to about eight steps at Γ, and r²SCAN at one other k-point lined up the sheet and the film's middle by the potentials at their atoms. The insulator's edges are medians over 6 cells of the glass alone, which PET-MAD quenched and r²SCAN relaxed. They are from PBE0 with 1/ε∞ of exact exchange, in one snapshot of PET-MAD's zero-point and 300 K vibrations. The sheet is cut from the 2H crystal, as r²SCAN+rVV10 relaxes that. Its edges are the free sheet's in HSE06, each moved as spin–orbit coupling moves r²SCAN's. The code is our DFT code, but for the crystal, the spin–orbit shifts and the glass's ε∞, which are VASP's.", "check_against_measurements": {"summary": "This method failed its check, against 20 barriers for holes by photoemission on MoS₂ and WS₂ of one or more layers. A change of insulator was 1.31 eV off (root mean square), where 0.5 was allowed and predicting no change gives 1.28. The values were 1.0 eV off, and the worst, one each of TiO₂ and ZnO, 2.5 eV. Three changes of channel on silica were 0.95 eV off, against 0.57. Six conduction edges by internal photoemission were from 0.4 eV too low to 1.4 eV too high. These figures are from before hydrogen was tethered to the anions in the melt. The channel's gap, which the barrier for electrons subtracts, is unchecked, as are the density, the permittivity and the bonds.", "properties": {}}, "caveats": ["The barriers rest on the dipoles of the film's faces, which the potential and the assumed amount of hydrogen set, and the standard errors leave that out. The potential feels no long-range field, and nothing keeps a film unpolarised. So a stack's barriers are for the film's middle, between faces whose own can differ by 2 eV. An insulator that is grown on a sheet may meet it quite differently, and its screening of the sheet's gap isn't included.", "A stack has a gap if r²SCAN gives it over 0.3 eV at its one k-point. The others are averaged in, and the mean is unsound if they are the majority.", "By our own rule, a cell is partly crystallised if its cations' strongest Bragg peak is over half a perfect crystal's. Glassy ones have 0.15 to 0.4 of it, and some lie between.", "The hybrid's gaps of these glasses can miss those of real films by about 2 eV either way. Silica's is 9.9 eV against a measured 8.9 (Afanas'ev and Stesmans, 2000).", "The quick quench leaves defects in some films, such as molecules of water, or silicon with under four anions."], "this_stack": {"electron_barrier_ev": 1.397, "hole_barrier_ev": 3.866, "r2scan_gap_at_one_k_point_ev": 2.103}, "mean_of_all_stacks": {"electron_barrier_ev": 1.578, "hole_barrier_ev": 3.681, "percent_with_a_gap": 100.0}, "partly_crystallised": false, "strongest_bragg_peak_of_the_cations": 0.152, "closest_pair_across_without_hydrogen": {"atoms": "S–O", "angstrom": 3.08}, "hydrogens_on_no_anion": 0, "oxygens_with_two_or_more_hydrogens": 1, "quench_ps": 15.3, "structure_from_learned_potential": {"lattice_angstrom": [[11.0, 0.0, 0.0], [-5.5, 9.526, 0.0], [0.0, 0.0, 27.54]], "sites_fractional": [["Mo", 0.173, 0.6883, 0.054], ["S", 0.8395, 0.3556, 0.9969], ["S", 0.8384, 0.3535, 0.1099], ["Mo", 0.3392, 0.0208, 0.0537], ["S", 0.0067, 0.6873, 0.9973], ["S", 0.0064, 0.6884, 0.1101], ["Mo", 0.1729, 0.188, 0.0538], ["S", 0.8393, 0.8543, 0.997], ["S", 0.8401, 0.8561, 0.1089], ["Mo", 0.3386, 0.5207, 0.0536], ["S", 0.0068, 0.1884, 0.9971], ["S", 0.0056, 0.1886, 0.1099], ["Mo", 0.5054, 0.8549, 0.0536], ["S", 0.172, 0.5224, 0.9978], ["S", 0.1724, 0.5213, 0.1102], ["Mo", 0.5057, 0.3539, 0.0539], ["S", 0.173, 0.0215, 0.9971], ["S", 0.1722, 0.0208, 0.1102], ["Mo", 0.6722, 0.6872, 0.0535], ["S", 0.34, 0.3543, 0.9976], ["S", 0.3396, 0.3551, 0.1102], ["Mo", 0.8393, 0.0224, 0.0531], ["S", 0.5058, 0.6878, 0.9974], ["S", 0.5053, 0.6878, 0.1098], ["Mo", 0.672, 0.188, 0.0529], ["S", 0.3387, 0.8541, 0.9973], ["S", 0.3395, 0.855, 0.1103], ["Mo", 0.8394, 0.521, 0.0539], ["S", 0.5048, 0.1881, 0.997], ["S", 0.5061, 0.1876, 0.11], ["Mo", 0.0069, 0.8543, 0.0533], ["S", 0.6722, 0.5201, 0.9976], ["S", 0.6725, 0.5217, 0.1103], ["Mo", 0.0057, 0.3547, 0.0535], ["S", 0.6724, 0.0209, 0.9968], ["S", 0.6726, 0.023, 0.1094], ["O", 0.5605, 0.9852, 0.5116], ["Ga", 0.8461, 0.8887, 0.2287], ["Ga", 0.03, 0.3221, 0.8613], ["O", 0.2633, 0.0488, 0.3647], ["B", 0.3051, 0.5184, 0.6045], ["B", 0.4815, 0.9162, 0.551], ["O", 0.0051, 0.167, 0.3917], ["O", 0.1671, 0.4998, 0.7642], ["O", 0.32, 0.8449, 0.6515], ["B", 0.7155, 0.9254, 0.3074], ["B", 0.0898, 0.2878, 0.3645], ["Ga", 0.0832, 0.842, 0.5117], ["Ga", 0.3351, 0.5131, 0.7169], ["O", 0.4213, 0.7151, 0.7268], ["B", 0.3864, 0.3715, 0.566], ["B", 0.4021, 0.852, 0.2603], ["O", 0.5129, 0.0913, 0.8194], ["O", 0.4945, 0.9035, 0.2225], ["B", 0.5466, 0.4247, 0.748], ["O", 0.4081, 0.2304, 0.3029], ["B", 0.9111, 0.8598, 0.4409], ["O", 0.6986, 0.9997, 0.2702], ["Ga", 0.0736, 0.6231, 0.4284], ["B", 0.0595, 0.1194, 0.4257], ["O", 0.3205, 0.7114, 0.2654], ["O", 0.6494, 0.1963, 0.7494], ["B", 0.1771, 0.6502, 0.27], ["Ga", 0.5749, 0.5499, 0.5001], ["O", 0.4728, 0.3669, 0.4032], ["O", 0.6296, 0.5008, 0.8734], ["O", 0.6073, 0.4351, 0.7923], ["O", 0.1796, 0.037, 0.525], ["O", 0.2109, 0.9572, 0.6214], ["O", 0.3454, 0.2619, 0.5945], ["O", 0.9052, 0.8914, 0.7292], ["O", 0.712, 0.2786, 0.6714], ["O", 0.1476, 0.9909, 0.2608], ["Ga", 0.7999, 0.845, 0.7897], ["O", 0.5651, 0.3428, 0.7133], ["O", 0.7593, 0.4213, 0.3462], ["O", 0.7768, 0.5051, 0.6371], ["B", 0.3154, 0.9164, 0.6134], ["B", 0.9172, 0.067, 0.6139], ["Ga", 0.3056, 0.1903, 0.4855], ["O", 0.8979, 0.775, 0.4817], ["O", 0.6336, 0.1792, 0.3271], ["O", 0.3277, 0.6458, 0.8933], ["O", 0.48, 0.4955, 0.7372], ["Ga", 0.7579, 0.8873, 0.6871], ["O", 0.4025, 0.1122, 0.4615], ["Ga", 0.93, 0.6352, 0.2455], ["O", 0.8323, 0.6276, 0.3034], ["B", 0.7553, 0.1919, 0.8742], ["B", 0.1313, 0.5624, 0.8032], ["B", 0.0499, 0.9825, 0.734], ["B", 0.5225, 0.7849, 0.7628], ["O", 0.4735, 0.9751, 0.4089], ["Ga", 0.7743, 0.728, 0.3455], ["O", 0.7216, 0.2879, 0.485], ["O", 0.4891, 0.8059, 0.5706], ["O", 0.8286, 0.004, 0.577], ["Ga", 0.7856, 0.4117, 0.5379], ["O", 0.1941, 0.3938, 0.9028], ["B", 0.7889, 0.3572, 0.4417], ["Ga", 0.2963, 0.0348, 0.2981], ["O", 0.8648, 0.736, 0.2091], ["Ga", 0.5489, 0.9992, 0.3479], ["O", 0.687, 0.3003, 0.5873], ["O", 0.9795, 0.9998, 0.4517], ["B", 0.8124, 0.7071, 0.5276], ["Ga", 0.8636, 0.6913, 0.6266], ["O", 0.1277, 0.6269, 0.3667], ["B", 0.7247, 0.3686, 0.6301], ["O", 0.6479, 0.907, 0.3494], ["Ga", 0.3259, 0.2502, 0.3652], ["B", 0.6386, 0.2749, 0.7146], ["O", 0.7495, 0.7649, 0.6379], ["O", 0.3987, 0.9387, 0.2979], ["O", 0.5764, 0.5954, 0.4385], ["B", 0.6609, 0.5425, 0.8259], ["O", 0.2028, 0.1977, 0.4349], ["O", 0.3961, 0.9276, 0.8825], ["O", 0.2407, 0.2144, 0.2218], ["Ga", 0.2993, 0.9651, 0.4163], ["O", 0.1452, 0.8192, 0.4451], ["O", 0.8681, 0.0789, 0.6619], ["B", 0.0287, 0.1002, 0.8073], ["O", 0.7256, 0.2556, 0.4056], ["B", 0.7277, 0.4857, 0.3103], ["B", 0.1295, 0.0861, 0.234], ["O", 0.5136, 0.2168, 0.2311], ["B", 0.093, 0.5088, 0.3405], ["O", 0.6156, 0.8883, 0.6506], ["B", 0.0398, 0.4328, 0.5889], ["O", 0.1802, 0.479, 0.5822], ["Ga", 0.3468, 0.7741, 0.8452], ["O", 0.6637, 0.8447, 0.7479], ["O", 0.7917, 0.8585, 0.2975], ["B", 0.1198, 0.8943, 0.6644], ["O", 0.7411, 0.5474, 0.521], ["O", 0.8743, 0.2313, 0.8989], ["O", 0.6257, 0.1159, 0.896], ["O", 0.2097, 0.3107, 0.3433], ["O", 0.9444, 0.3151, 0.7343], ["O", 0.8502, 0.4641, 0.2179], ["O", 0.7609, 0.2237, 0.8249], ["O", 0.392, 0.9598, 0.572], ["B", 0.0991, 0.5992, 0.5213], ["O", 0.1999, 0.7038, 0.8047], ["O", 0.0568, 0.1211, 0.6131], ["O", 0.0204, 0.7617, 0.6628], ["O", 0.6248, 0.427, 0.2768], ["O", 0.9192, 0.7608, 0.5632], ["O", 0.4226, 0.3662, 0.5166], ["O", 0.6867, 0.7205, 0.5342], ["O", 0.117, 0.7216, 0.2522], ["O", 0.1042, 0.5188, 0.2907], ["O", 0.9001, 0.0012, 0.8242], ["O", 0.0403, 0.3799, 0.3622], ["O", 0.9851, 0.479, 0.5499], ["B", 0.0862, 0.3801, 0.7358], ["O", 0.6841, 0.8643, 0.2013], ["Ga", 0.1885, 0.0938, 0.5887], ["O", 0.746, 0.678, 0.814], ["O", 0.8847, 0.4916, 0.4401], ["O", 0.138, 0.5667, 0.4798], ["B", 0.5503, 0.5105, 0.3989], ["Ga", 0.8733, 0.2457, 0.6761], ["B", 0.6404, 0.175, 0.7987], ["B", 0.5172, 0.2928, 0.2705], ["Ga", 0.5656, 0.1019, 0.4657], ["O", 0.5005, 0.7981, 0.8092], ["B", 0.6273, 0.9238, 0.2286], ["B", 0.5082, 0.0449, 0.8669], ["O", 0.1365, 0.7258, 0.5399], ["O", 0.168, 0.3531, 0.7058], ["O", 0.1427, 0.9898, 0.6991], ["O", 0.403, 0.4989, 0.5787], ["B", 0.7054, 0.284, 0.3579], ["O", 0.9556, 0.3524, 0.6229], ["O", 0.0938, 0.2339, 0.8223], ["O", 0.6072, 0.5725, 0.3552], ["O", 0.1019, 0.0674, 0.7727], ["Ga", 0.4338, 0.7757, 0.6607], ["O", 0.8842, 0.8103, 0.3959], ["O", 0.0439, 0.4809, 0.8381], ["O", 0.9985, 0.0529, 0.2185], ["Ga", 0.6685, 0.8346, 0.5868], ["O", 0.3429, 0.5821, 0.6487], ["H", 0.7904, 0.6732, 0.1874], ["H", 0.6026, 0.2625, 0.2144], ["H", 0.209, 0.2703, 0.2052], ["H", 0.9103, 0.4244, 0.2214], ["H", 0.2576, 0.5092, 0.8985], ["H", 0.249, 0.3545, 0.8903], ["H", 0.3953, 0.6919, 0.9187], ["H", 0.6767, 0.58, 0.8948]]}, "structure_after_r2scan": {"lattice_angstrom": [[11.0, 0.0, 0.0], [-5.5, 9.526, 0.0], [0.0, 0.0, 27.54]], "sites_fractional": [["Mo", 0.1788, 0.7062, 0.0541], ["S", 0.8453, 0.3735, 0.9964], ["S", 0.8453, 0.3713, 0.1096], ["Mo", 0.3453, 0.0392, 0.0537], ["S", 0.0124, 0.7059, 0.997], ["S", 0.0123, 0.7058, 0.1106], ["Mo", 0.1783, 0.2054, 0.0538], ["S", 0.8452, 0.8728, 0.997], ["S", 0.8461, 0.8738, 0.1099], ["Mo", 0.3445, 0.5387, 0.0535], ["S", 0.0119, 0.205, 0.9969], ["S", 0.012, 0.2068, 0.1104], ["Mo", 0.5117, 0.8729, 0.054], ["S", 0.178, 0.5403, 0.9972], ["S", 0.1779, 0.5384, 0.1105], ["Mo", 0.5117, 0.3722, 0.0541], ["S", 0.1785, 0.039, 0.9969], ["S", 0.1786, 0.0386, 0.1104], ["Mo", 0.6784, 0.7063, 0.0538], ["S", 0.3457, 0.3719, 0.9972], ["S", 0.3446, 0.3725, 0.1105], ["Mo", 0.8452, 0.0399, 0.0538], ["S", 0.5119, 0.7063, 0.9971], ["S", 0.5102, 0.7049, 0.1102], ["Mo", 0.6783, 0.2059, 0.0529], ["S", 0.3451, 0.8724, 0.9972], ["S", 0.3452, 0.873, 0.1107], ["Mo", 0.8459, 0.5394, 0.0538], ["S", 0.5111, 0.2062, 0.9967], ["S", 0.5124, 0.2055, 0.1102], ["Mo", 0.0122, 0.8724, 0.0536], ["S", 0.6787, 0.5394, 0.9974], ["S", 0.6793, 0.5399, 0.1106], ["Mo", 0.0118, 0.3722, 0.0531], ["S", 0.6786, 0.0385, 0.9969], ["S", 0.6784, 0.0409, 0.1102], ["O", 0.5611, 0.981, 0.5111], ["Ga", 0.8344, 0.8769, 0.2259], ["Ga", 0.0242, 0.3228, 0.8604], ["O", 0.2606, 0.0451, 0.3672], ["B", 0.3047, 0.5144, 0.6064], ["B", 0.4813, 0.9112, 0.5502], ["O", 0.0063, 0.1625, 0.3926], ["O", 0.172, 0.4968, 0.7633], ["O", 0.3178, 0.8399, 0.6503], ["B", 0.7078, 0.9148, 0.3083], ["B", 0.0907, 0.2851, 0.366], ["Ga", 0.0813, 0.8378, 0.5126], ["Ga", 0.3368, 0.5147, 0.7184], ["O", 0.4229, 0.718, 0.7277], ["B", 0.3873, 0.3657, 0.5666], ["B", 0.3892, 0.8431, 0.2615], ["O", 0.5088, 0.0974, 0.8186], ["O", 0.4801, 0.892, 0.2233], ["B", 0.561, 0.4379, 0.7453], ["O", 0.4036, 0.2231, 0.3045], ["B", 0.9126, 0.8551, 0.4405], ["O", 0.6789, 0.9857, 0.273], ["Ga", 0.0737, 0.6193, 0.43], ["B", 0.0614, 0.1157, 0.4267], ["O", 0.3036, 0.7036, 0.2669], ["O", 0.6476, 0.2018, 0.7491], ["B", 0.1596, 0.6381, 0.2686], ["Ga", 0.5773, 0.546, 0.5001], ["O", 0.4747, 0.3644, 0.4038], ["O", 0.6368, 0.4811, 0.8708], ["O", 0.6335, 0.4543, 0.7872], ["O", 0.1796, 0.0324, 0.5252], ["O", 0.2081, 0.9513, 0.6202], ["O", 0.3521, 0.2529, 0.593], ["O", 0.9051, 0.8854, 0.7292], ["O", 0.7199, 0.2793, 0.6713], ["O", 0.1369, 0.9775, 0.2649], ["Ga", 0.8013, 0.8439, 0.7906], ["O", 0.5783, 0.3566, 0.7097], ["O", 0.7548, 0.416, 0.3494], ["O", 0.7922, 0.5013, 0.6316], ["B", 0.3127, 0.91, 0.6119], ["B", 0.92, 0.0651, 0.6127], ["Ga", 0.3074, 0.1863, 0.4868], ["O", 0.8958, 0.7685, 0.4812], ["O", 0.6299, 0.1736, 0.3296], ["O", 0.3363, 0.6458, 0.8903], ["O", 0.4856, 0.5013, 0.7372], ["Ga", 0.7578, 0.8798, 0.6868], ["O", 0.405, 0.1101, 0.462], ["Ga", 0.9095, 0.6154, 0.2429], ["O", 0.8312, 0.62, 0.3041], ["B", 0.7502, 0.1955, 0.8741], ["B", 0.1358, 0.5625, 0.8016], ["B", 0.048, 0.9842, 0.7323], ["B", 0.5261, 0.7889, 0.7631], ["O", 0.472, 0.9696, 0.4091], ["Ga", 0.7784, 0.7265, 0.3447], ["O", 0.7203, 0.2848, 0.4867], ["O", 0.4894, 0.8017, 0.5704], ["O", 0.8292, 0.9953, 0.5771], ["Ga", 0.7849, 0.4078, 0.5397], ["O", 0.1864, 0.3948, 0.9025], ["B", 0.7889, 0.3529, 0.4437], ["Ga", 0.2899, 0.0281, 0.3006], ["O", 0.8392, 0.7155, 0.2093], ["Ga", 0.547, 0.9915, 0.3477], ["O", 0.6816, 0.289, 0.587], ["O", 0.9809, 0.9948, 0.4522], ["B", 0.8121, 0.7046, 0.5276], ["Ga", 0.865, 0.6877, 0.6261], ["O", 0.1251, 0.6222, 0.368], ["B", 0.7297, 0.3619, 0.6288], ["O", 0.6486, 0.9008, 0.352], ["Ga", 0.3261, 0.2471, 0.3666], ["B", 0.6455, 0.282, 0.7133], ["O", 0.7453, 0.7542, 0.6381], ["O", 0.3923, 0.9313, 0.2999], ["O", 0.5843, 0.5936, 0.4386], ["B", 0.6722, 0.5452, 0.8262], ["O", 0.204, 0.1955, 0.4366], ["O", 0.3904, 0.9299, 0.8806], ["O", 0.2359, 0.1958, 0.2229], ["Ga", 0.2998, 0.9611, 0.4179], ["O", 0.1454, 0.8154, 0.4466], ["O", 0.874, 0.0718, 0.6619], ["B", 0.0272, 0.1057, 0.8048], ["O", 0.7253, 0.2495, 0.4078], ["B", 0.7225, 0.4804, 0.3134], ["B", 0.1215, 0.0699, 0.2353], ["O", 0.5145, 0.2077, 0.2344], ["B", 0.0869, 0.5035, 0.3417], ["O", 0.6168, 0.8854, 0.6508], ["B", 0.0383, 0.424, 0.5886], ["O", 0.18, 0.4774, 0.5843], ["Ga", 0.3502, 0.7768, 0.8446], ["O", 0.6657, 0.8402, 0.7478], ["O", 0.7849, 0.8507, 0.2962], ["B", 0.1185, 0.8916, 0.6637], ["O", 0.7421, 0.5441, 0.522], ["O", 0.8698, 0.2347, 0.8984], ["O", 0.6201, 0.1187, 0.8953], ["O", 0.2121, 0.3106, 0.3453], ["O", 0.948, 0.3088, 0.7344], ["O", 0.8231, 0.4399, 0.219], ["O", 0.7572, 0.2277, 0.8246], ["O", 0.3887, 0.9526, 0.5703], ["B", 0.0971, 0.5934, 0.5223], ["O", 0.2074, 0.7038, 0.8022], ["O", 0.0612, 0.1326, 0.6083], ["O", 0.0203, 0.7585, 0.6632], ["O", 0.6203, 0.4194, 0.2799], ["O", 0.9197, 0.762, 0.5631], ["O", 0.4219, 0.3656, 0.5166], ["O", 0.6858, 0.7165, 0.5341], ["O", 0.0974, 0.7013, 0.2462], ["O", 0.0884, 0.5105, 0.292], ["O", 0.9008, 0.0049, 0.8224], ["O", 0.0391, 0.3754, 0.3638], ["O", 0.984, 0.4712, 0.5499], ["B", 0.0901, 0.3748, 0.7355], ["O", 0.6759, 0.8644, 0.2013], ["Ga", 0.1881, 0.0909, 0.5891], ["O", 0.7456, 0.6866, 0.8227], ["O", 0.8856, 0.4871, 0.442], ["O", 0.1406, 0.564, 0.481], ["B", 0.5552, 0.5078, 0.3992], ["Ga", 0.8784, 0.239, 0.6762], ["B", 0.6371, 0.1801, 0.7984], ["B", 0.5155, 0.2845, 0.2729], ["Ga", 0.5677, 0.098, 0.465], ["O", 0.5078, 0.8104, 0.8089], ["B", 0.6139, 0.916, 0.2296], ["B", 0.5031, 0.0486, 0.8659], ["O", 0.1299, 0.7183, 0.5412], ["O", 0.1728, 0.3511, 0.7048], ["O", 0.14, 0.9917, 0.6965], ["O", 0.3992, 0.4889, 0.5816], ["B", 0.7023, 0.2784, 0.3602], ["O", 0.9501, 0.3357, 0.6205], ["O", 0.0906, 0.2395, 0.8198], ["O", 0.6125, 0.5685, 0.3553], ["O", 0.1003, 0.0753, 0.7692], ["Ga", 0.4347, 0.7755, 0.6619], ["O", 0.8892, 0.8081, 0.395], ["O", 0.0434, 0.4827, 0.8355], ["O", 0.9924, 0.0375, 0.2182], ["Ga", 0.6671, 0.8287, 0.5872], ["O", 0.345, 0.5822, 0.6498], ["H", 0.777, 0.6604, 0.1828], ["H", 0.6019, 0.2564, 0.2164], ["H", 0.2113, 0.2493, 0.2015], ["H", 0.8903, 0.4113, 0.2108], ["H", 0.2539, 0.5086, 0.8974], ["H", 0.2409, 0.3523, 0.8926], ["H", 0.408, 0.6874, 0.9149], ["H", 0.674, 0.5489, 0.8966]]}, "definitions": "The barrier for holes is the channel's valence edge less the insulator's, and that for electrons is the insulator's conduction edge less the channel's. By our own rule, the glass's valence edge passes over one filled level for every 20 anions, which in oxides usually puts it 0.2 to 0.7 eV under the highest, and with nitrogen can put it further. Its conduction edge passes over up to as many empty levels that are spread over fewer than ten atoms.", "run_times": ["r²SCAN and HSE06 on the channel in our DFT code, 2 runs (3 to 12 atoms): 8 to 30 s each on 16 vCPUs (AMD EPYC, Intel Xeon).", "melt, quench and vibrations of the glass with PET-MAD, 6 runs (125 atoms): 2,158 to 3,386 s each on 4 vCPUs (AMD EPYC).", "r²SCAN relaxation of the glass in our DFT code, 6 runs (125 atoms): 205 to 811 s each on 16 vCPUs (AMD EPYC, Intel Xeon).", "levels of the glass in our DFT code, once with HSE06 and twice with dielectric-dependent PBE0, 6 runs (125 atoms): 286 to 542 s each on 16 vCPUs (AMD EPYC).", "melt and quench of the film with PET-MAD, 16 runs (157 atoms): 2,192 to 3,874 s each on 4 vCPUs (AMD EPYC).", "relaxation of the sheet on the film with PET-MAD and D3, 16 runs (193 atoms): 557 to 1,065 s each on 4 vCPUs (AMD EPYC).", "r²SCAN+rVV10 relaxation of the stack in our DFT code, 16 runs (193 atoms): 68 to 177 s each on 16 vCPUs (AMD EPYC, Intel Xeon)."]}